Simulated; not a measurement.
{"formula": "PbZnF6", "space_group": "R-3", "property": "Seebeck coefficient against doping and temperature", "of": {"carriers": "holes"}, "method": {"name": "Boltzmann equation at a constant relaxation time, on HSE06's bands with spin–orbit coupling, as our own script fitted them to its levels and r²SCAN's", "program": "The DFT code and BoltzTraP2 26.3.1", "known_error": "In our only tests with gaps over 1 eV in r²SCAN, on three oxides and TiCoSb, whose gaps reach 2.2 eV, it fell short of all 14 measured coefficients, typically by a third."}, "notes": ["BoltzTraP2 interpolated the bands from 255 k-points that symmetry leaves distinct, and misses further points near the edges by about 2 meV.", "Each mass is that of one parabolic band with as many holes and the same conductivity or Seebeck coefficient.", "The values without an axis are for grains of all orientations side by side.", "While one sign of carrier conducts, the coefficient depends on how the relaxation time changes with energy, and not on its length. The second set of values has scattering in proportion to the density of states, which in doped crystals missed measurements by more, nearly always falling short, and sometimes had the wrong sign.", "Doping only moves the Fermi level in the static crystal's bands, which is crude at 10²¹ per cm³. Phonon drag and polarons are left out, and whether the crystal can be so doped or so heated isn't calculated.", "The remaining notes are on the crystal's structure and ground state.", "The gap of a halide in r²SCAN is typically 25 to 35% too narrow, by our tests."], "caution": "Some of these results are doubtful; see the notes after them.", "values": {"net_doping_per_cm3": [1e+18, 1e+19, 1e+20, 1e+21], "seebeck_coefficient_microvolt_per_K": {"300 K": [760, 561, 363, 165], "600 K": [813, 614, 416, 217], "900 K": [838, 640, 441, 242]}, "seebeck_coefficient_with_scattering_by_density_of_states_microvolt_per_K": {"300 K": [750, 552, 354, 160], "600 K": [804, 606, 407, 208], "900 K": [828, 629, 430, 230]}, "seebeck_coefficient_by_axis_microvolt_per_K": {"a": {"300 K": [759, 561, 363, 165], "600 K": [812, 613, 415, 216], "900 K": [836, 638, 440, 240]}, "c": {"300 K": [760, 562, 363, 165], "600 K": [814, 616, 417, 218], "900 K": [840, 642, 444, 244]}}, "conductivity_over_relaxation_time_1e18_per_ohm_m_s": {"300 K": [0.014, 0.14, 1.4, 14], "600 K": [0.013, 0.13, 1.3, 13], "900 K": [0.011, 0.11, 1.1, 11]}, "conductivity_over_relaxation_time_by_axis_1e18_per_ohm_m_s": {"a": {"300 K": [0.012, 0.12, 1.2, 12], "600 K": [0.011, 0.11, 1.1, 11], "900 K": [0.0097, 0.097, 0.96, 9.4]}, "c": {"300 K": [0.018, 0.18, 1.8, 18], "600 K": [0.017, 0.17, 1.7, 16], "900 K": [0.015, 0.15, 1.5, 14]}}, "fermi_level_below_the_valence_band_top_eV": {"300 K": [-0.17, -0.11, -0.05, 0.02], "600 K": [-0.39, -0.27, -0.15, -0.02], "900 K": [-0.62, -0.44, -0.26, -0.07]}, "conductivity_mass_in_electron_masses": {"300 K": [2.0, 2.0, 2.0, 2.0], "600 K": [2.2, 2.2, 2.2, 2.2], "900 K": [2.5, 2.5, 2.5, 2.6]}, "seebeck_mass_in_electron_masses": {"300 K": [7.9, 7.9, 7.8, 7.0], "600 K": [5.9, 5.9, 5.9, 5.5], "900 K": [4.8, 4.8, 4.8, 4.6]}, "highest_power_factor_over_relaxation_time_1e10_W_per_m_K2_s": {"300 K": 38, "600 K": 59, "900 K": 64}, "doping_at_that_power_factor_per_cm3": {"300 K": 9e+20, "600 K": 1e+21, "900 K": 1e+21}, "seebeck_coefficient_at_that_power_factor_microvolt_per_K": {"300 K": 175, "600 K": 217, "900 K": 242}, "gap_of_these_bands_eV": 4.1}, "structure": {"cell": {"a": 5.173, "c": 14.321}, "sites": [["Pb", "3a", 0, 0, 0], ["Zn", "3b", 0, 0, 0.5], ["F", "18f", 0.0073, 0.3621, 0.2488]], "relaxed_in": "r²SCAN", "starting_structure": "a measured one from the Crystallography Open Database"}, "ground_state": {"method": "r²SCAN", "program": "dft", "energy_above_hull_meV_per_atom": 0, "magnetic_order": "none"}, "notes_on_the_results": {"notes": ["The bands are r²SCAN's, corrected by a fit to HSE06's own levels at 50 k-points. Near the edges the fit misses a point that is left out of it by about 2 meV, on average.", "The bands have a gap of 4.10 eV, against a gap of 2.56 eV in r²SCAN with spin–orbit coupling.", "Within 0.3 eV of their top, the valence bands have maxima at Γ (one valley, shared by 2 bands).", "The highest power factor is sought among the dopings of 10¹⁷ to 10²¹ per cm³ that give the coefficient the carriers' own sign, and leave the Fermi level within 0.5 eV of the gap. At 600 and 900 K it is still rising at one of those limits."]}, "run_times": {"this_property": ["r²SCAN+SOC single point with band energies, 3 runs (8 atoms, 98 k-points): from 7 s (bands at 76 k-points) to 14 s (bands at 148 k-points) on 16 vCPUs (AMD EPYC), summing to 32 s.", "r²SCAN+SOC single point with band energies, 2 runs (8 atoms, 98 k-points): 12 s (bands at 3 k-points) and 13 s (bands at 14 k-points) on 4 vCPUs (AMD EPYC).", "Gaussian-process model of a hybrid's correction to the bands, 3 runs: 1 to 2 s each on 4 vCPUs (AMD EPYC), summing to 4 s.", "HSE06+SOC single point with band energies, 2 runs (8 atoms, 4×4×4 k-mesh, light settings): 51 s (bands at 16 k-points) and 60 s (bands at 20 k-points) on 16 vCPUs (AMD EPYC).", "BoltzTraP2, band interpolation and Boltzmann transport (8 atoms, 8 bands, 255 irreducible k-points): 8 s on 4 vCPUs (AMD EPYC).", "BoltzTraP2, band interpolation and search for valleys (8 atoms, 8 bands, 255 irreducible k-points): 3 s on 4 vCPUs (AMD EPYC).", "Together these used 41 vCPU-minutes."]}}